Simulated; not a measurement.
{"formula": "CsLiAc2O4", "space_group": "Cmcm", "property": "effective masses", "method": {"name": "r²SCAN without spin–orbit coupling or phonons, as the bare bands' conductivity masses, averaged over each edge's carriers at 300 K", "program": "The DFT code and BoltzTraP2 26.3.1"}, "notes": ["A carrier's mass is the harmonic mean over directions.", "The distance to the next band is the least at one k-point, among the states within 0.1 eV of the edge.", "Spin–orbit coupling on its heavy atoms can change the masses markedly.", "Coordinates of k are in the reciprocal axes of the conventional cell.", "The remaining notes are on the crystal's structure and ground state.", "The gap in r²SCAN is typically 20 to 30% too narrow, by our tests.", "With spin–orbit coupling a gap in r²SCAN is usually too narrow, so it needn't be nearer the real one than the gap without."], "caution": "Some of these results are doubtful; see the notes after them.", "values": {"electron_mass_mₑ": 0.72, "electron_masses_by_direction_mₑ": {"along a": 0.43, "along b": 0.98, "along c": 1.3}, "electron_density_of_states_mass_mₑ": 0.8, "effective_density_of_conduction_states_at_300_K_per_cm3": 1.8e+19, "conduction_bottom_at": "zone-boundary point k = (0, 1, 0)", "distance_to_the_next_conduction_band_eV": 0.24, "hole_mass_mₑ": 3.1, "hole_masses_by_direction_mₑ": {"along a": 1.7, "along b": 4.3, "along c": 6.0}, "hole_density_of_states_mass_mₑ": 6.6, "effective_density_of_valence_states_at_300_K_per_cm3": 4.2e+20, "valence_top_at": "zone-boundary point k = (0.5, 0.5, 0)", "distance_to_the_next_valence_band_eV": 0.0}, "structure": {"cell": {"a": 3.854, "b": 13.02, "c": 12.374}, "sites": [["Cs", "4c", 0, 0.1004, 0.25], ["Li", "4c", 0, 0.813, 0.25], ["Ac", "8f", 0, 0.3677, 0.0567], ["O", "4a", 0, 0, 0], ["O", "4c", 0, 0.3894, 0.25], ["O", "8f", 0, 0.2459, 0.6027]], "relaxed_in": "r²SCAN", "starting_structure": "a calculated one from the Alexandria database"}, "ground_state": {"method": "r²SCAN", "program": "dft", "energy_above_hull_meV_per_atom": 14, "magnetic_order": "none"}, "notes_on_the_results": {"on_the_method": {"known_error": "We have no test on bands as narrow as its holes', whose masses depend strongly on the functional, and whose real carriers often hop as small polarons, while in our tests the electrons' masses of 12 semiconductors were 8% off HSE06's."}}, "run_times": {"this_property": ["r²SCAN single point with band energies, 5 runs (16 atoms, 40 k-points): from 12 s (bands at 50 k-points) to 72 s (bands at 320 k-points) on 16 vCPUs, summing to 3.1 min.", "r²SCAN single point with band energies (16 atoms, 40 k-points, bands at 23 k-points): 42 s on 4 vCPUs (Intel Xeon).", "BoltzTraP2, band interpolation and Boltzmann transport (16 atoms, 8 bands, 562 irreducible k-points): 17 s on 4 vCPUs (AMD EPYC).", "Together these used 54 vCPU-minutes."]}}